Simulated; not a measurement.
{"series": "Responses to fields and strains: ZrO2 with n Ga on cation sites and n V on cation sites, in a cell of 32 formula units, stress-free", "what_changes": "the number n", "about": "These values are gathered from the members' own records, and the series may have further members that aren't given here. A pair of members is compared in the methods that have both. The methods disagree on it if two put it in opposite orders, each by more than any stated margin, and it's otherwise too close to tell if one is within that margin. Signs are counted likewise. A percentage is null where the mean size is within the margin. Agreement between methods doesn't show that they're right.", "quantities": [{"quantity": "the polar phase's mean static permittivity", "methods_and_checks": ["DFT, for one domain at 0 K, from structures that the learned potential PET-MAD proposed. Each functional has its own relaxations. Against measurements, the static permittivity of stress-free cells in r²SCAN+rVV10 had errors of −31 to +145% (8 values) in HfO2 and its alloys and −11 to +27% (6 values) in ZrO2 and its alloys."], "members": [{"member": "n = 0 (Zr32O64)", "r²SCAN+rVV10": 25.0, "r²SCAN": 25.8, "PBEsol": 26.4, "LDA": 24.5, "HSE06": 24.8}, {"member": "n = 1 (Zr30GaVO64)", "r²SCAN+rVV10": 28.3, "r²SCAN": 29.1, "PBEsol": 30.2, "LDA": 28.0, "HSE06": 28.0}, {"member": "n = 2 (Zr28Ga2V2O64)", "note": "No value in r²SCAN+rVV10. It relaxed to a structure nearer to the tetragonal phase."}, {"member": "n = 3 (Zr26Ga3V3O64)", "note": "In r²SCAN+rVV10 and r²SCAN the polar cell lies 27 to 31% of the way from the pure phase to the tetragonal phase, so its piezoelectric constants can be far from an undistorted one's.", "r²SCAN+rVV10": 35.8, "r²SCAN": 40.7, "PBEsol": 35.3}], "agreement": {"margin": 0.4, "all methods": {"on_each_member's_sign": {"agree": 3, "disagree": 0}, "on_each_pair's_order": {"agree": 3, "disagree": 0}}, "r²SCAN against r²SCAN+rVV10": {"on_each_member's_sign": {"agree": 3, "disagree": 0}, "on_each_pair's_order": {"agree": 3, "disagree": 0}, "mean_difference": 2.17, "mean_absolute_difference_as_percent_of_the_mean_size": 7.3, "mean_absolute_difference_in_changes_between_members_as_percent_of_their_mean_size": 38.0}, "PBEsol against r²SCAN+rVV10": {"on_each_member's_sign": {"agree": 3, "disagree": 0}, "on_each_pair's_order": {"agree": 3, "disagree": 0}, "mean_difference": 0.933, "mean_absolute_difference_as_percent_of_the_mean_size": 4.3, "mean_absolute_difference_in_changes_between_members_as_percent_of_their_mean_size": 22.2}, "LDA against r²SCAN+rVV10": {"on_each_member's_sign": {"agree": 2, "disagree": 0}, "on_each_pair's_order": {"agree": 1, "disagree": 0}, "mean_difference": -0.4, "mean_absolute_difference_as_percent_of_the_mean_size": 1.5, "mean_absolute_difference_in_changes_between_members_as_percent_of_their_mean_size": 6.1}, "HSE06 against r²SCAN+rVV10": {"on_each_member's_sign": {"agree": 2, "disagree": 0}, "on_each_pair's_order": {"agree": 1, "disagree": 0}, "mean_difference": -0.25, "mean_absolute_difference_as_percent_of_the_mean_size": 0.9, "mean_absolute_difference_in_changes_between_members_as_percent_of_their_mean_size": 3.0}}}, {"quantity": "the polar phase's e33, in C/m²", "methods_and_checks": ["DFT, for one domain at 0 K, from structures that the learned potential PET-MAD proposed. Each functional has its own relaxations. Signs are for an axis along the polarisation, as counted from the fluorite structure. This quantity wasn't checked against measurements in HfO2 or ZrO2."], "members": [{"member": "n = 0 (Zr32O64)", "r²SCAN+rVV10": -1.66, "r²SCAN": -1.48, "PBEsol": -1.56, "LDA": -1.78, "HSE06": -1.41}, {"member": "n = 1 (Zr30GaVO64)", "r²SCAN+rVV10": -1.88, "r²SCAN": -1.75, "PBEsol": -1.75, "LDA": -1.93, "HSE06": -1.67}, {"member": "n = 2 (Zr28Ga2V2O64)", "note": "No value in r²SCAN+rVV10. It relaxed to a structure nearer to the tetragonal phase."}, {"member": "n = 3 (Zr26Ga3V3O64)", "note": "In r²SCAN+rVV10 and r²SCAN the polar cell lies 27 to 31% of the way from the pure phase to the tetragonal phase, so its piezoelectric constants can be far from an undistorted one's.", "r²SCAN+rVV10": -1.07, "r²SCAN": -1.24, "PBEsol": -0.97}], "agreement": {"margin": 0.015, "all methods": {"on_each_member's_sign": {"agree": 3, "disagree": 0}, "on_each_pair's_order": {"agree": 3, "disagree": 0}}, "r²SCAN against r²SCAN+rVV10": {"on_each_member's_sign": {"agree": 3, "disagree": 0}, "on_each_pair's_order": {"agree": 3, "disagree": 0}, "mean_difference": 0.0467, "mean_absolute_difference_as_percent_of_the_mean_size": 10.4, "mean_absolute_difference_in_changes_between_members_as_percent_of_their_mean_size": 43.2}, "PBEsol against r²SCAN+rVV10": {"on_each_member's_sign": {"agree": 3, "disagree": 0}, "on_each_pair's_order": {"agree": 3, "disagree": 0}, "mean_difference": 0.11, "mean_absolute_difference_as_percent_of_the_mean_size": 7.2, "mean_absolute_difference_in_changes_between_members_as_percent_of_their_mean_size": 3.7}, "LDA against r²SCAN+rVV10": {"on_each_member's_sign": {"agree": 2, "disagree": 0}, "on_each_pair's_order": {"agree": 1, "disagree": 0}, "mean_difference": -0.085, "mean_absolute_difference_as_percent_of_the_mean_size": 4.8, "mean_absolute_difference_in_changes_between_members_as_percent_of_their_mean_size": 31.8}, "HSE06 against r²SCAN+rVV10": {"on_each_member's_sign": {"agree": 2, "disagree": 0}, "on_each_pair's_order": {"agree": 1, "disagree": 0}, "mean_difference": 0.23, "mean_absolute_difference_as_percent_of_the_mean_size": 13.0, "mean_absolute_difference_in_changes_between_members_as_percent_of_their_mean_size": 18.2}}}, {"quantity": "the polar phase's d33 with its plane clamped, in pm/V", "methods_and_checks": ["DFT, for one domain at 0 K, from structures that the learned potential PET-MAD proposed. Each functional has its own relaxations. Signs are for an axis along the polarisation, as counted from the fluorite structure. This quantity wasn't checked against measurements in HfO2 or ZrO2."], "members": [{"member": "n = 0 (Zr32O64)", "r²SCAN+rVV10": -4.43, "r²SCAN": -3.9, "PBEsol": -4.29, "LDA": -4.76, "HSE06": -3.56}, {"member": "n = 1 (Zr30GaVO64)", "r²SCAN+rVV10": -5.05, "r²SCAN": -4.69, "PBEsol": -4.86, "LDA": -5.18, "HSE06": -4.34}, {"member": "n = 2 (Zr28Ga2V2O64)", "note": "No value in r²SCAN+rVV10. It relaxed to a structure nearer to the tetragonal phase."}, {"member": "n = 3 (Zr26Ga3V3O64)", "note": "In r²SCAN+rVV10 and r²SCAN the polar cell lies 27 to 31% of the way from the pure phase to the tetragonal phase, so its piezoelectric constants can be far from an undistorted one's.", "r²SCAN+rVV10": -2.87, "r²SCAN": -3.49, "PBEsol": -2.74}], "agreement": {"margin": 0.05, "all methods": {"on_each_member's_sign": {"agree": 3, "disagree": 0}, "on_each_pair's_order": {"agree": 3, "disagree": 0}}, "r²SCAN against r²SCAN+rVV10": {"on_each_member's_sign": {"agree": 3, "disagree": 0}, "on_each_pair's_order": {"agree": 3, "disagree": 0}, "mean_difference": 0.09, "mean_absolute_difference_as_percent_of_the_mean_size": 12.2, "mean_absolute_difference_in_changes_between_members_as_percent_of_their_mean_size": 52.8}, "PBEsol against r²SCAN+rVV10": {"on_each_member's_sign": {"agree": 3, "disagree": 0}, "on_each_pair's_order": {"agree": 3, "disagree": 0}, "mean_difference": 0.153, "mean_absolute_difference_as_percent_of_the_mean_size": 3.7, "mean_absolute_difference_in_changes_between_members_as_percent_of_their_mean_size": 2.8}, "LDA against r²SCAN+rVV10": {"on_each_member's_sign": {"agree": 2, "disagree": 0}, "on_each_pair's_order": {"agree": 1, "disagree": 0}, "mean_difference": -0.23, "mean_absolute_difference_as_percent_of_the_mean_size": 4.9, "mean_absolute_difference_in_changes_between_members_as_percent_of_their_mean_size": 32.3}, "HSE06 against r²SCAN+rVV10": {"on_each_member's_sign": {"agree": 2, "disagree": 0}, "on_each_pair's_order": {"agree": 1, "disagree": 0}, "mean_difference": 0.79, "mean_absolute_difference_as_percent_of_the_mean_size": 16.7, "mean_absolute_difference_in_changes_between_members_as_percent_of_their_mean_size": 25.8}}}, {"quantity": "the tetragonal phase's mean static permittivity", "methods_and_checks": ["DFT, for one domain at 0 K, from structures that the learned potential PET-MAD proposed. Each functional has its own relaxations. Against measurements, the static permittivity of stress-free cells in r²SCAN+rVV10 had errors of −31 to +145% (8 values) in HfO2 and its alloys and −11 to +27% (6 values) in ZrO2 and its alloys."], "members": [{"member": "n = 0 (Zr32O64)", "r²SCAN+rVV10": 48.7, "r²SCAN": 56.8, "PBEsol": 51.5, "LDA": 40.2, "HSE06": 52.3}, {"member": "n = 1 (Zr30GaVO64)", "r²SCAN+rVV10": 42.5, "r²SCAN": 48.0, "PBEsol": 45.5, "LDA": 36.3, "HSE06": 46.2}, {"member": "n = 2 (Zr28Ga2V2O64)", "note": "In every method the tetragonal cell has distorted with the cell's own period, and only 54 to 61% of the Hf and Zr that could have eight bonds keep them. That can halve its permittivity.", "r²SCAN+rVV10": 33.0, "r²SCAN": 34.1, "PBEsol": 35.9, "LDA": 32.9, "HSE06": 33.2}, {"member": "n = 3 (Zr26Ga3V3O64)", "note": "In every method the tetragonal cell has distorted with the cell's own period, and only 23 to 62% of the Hf and Zr that could have eight bonds keep them. That can halve its permittivity.", "r²SCAN+rVV10": 33.9, "r²SCAN": 31.3, "PBEsol": 34.6, "LDA": 50.9, "HSE06": 28.7}], "agreement": {"margin": 0.4, "all methods": {"on_each_member's_sign": {"agree": 4, "disagree": 0}, "on_each_pair's_order": {"agree": 3, "disagree": 3}}, "r²SCAN against r²SCAN+rVV10": {"on_each_member's_sign": {"agree": 4, "disagree": 0}, "on_each_pair's_order": {"agree": 5, "disagree": 1}, "mean_difference": 3.02, "mean_absolute_difference_as_percent_of_the_mean_size": 10.9, "mean_absolute_difference_in_changes_between_members_as_percent_of_their_mean_size": 65.5}, "PBEsol against r²SCAN+rVV10": {"on_each_member's_sign": {"agree": 4, "disagree": 0}, "on_each_pair's_order": {"agree": 5, "disagree": 1}, "mean_difference": 2.35, "mean_absolute_difference_as_percent_of_the_mean_size": 5.9, "mean_absolute_difference_in_changes_between_members_as_percent_of_their_mean_size": 12.6}, "LDA against r²SCAN+rVV10": {"on_each_member's_sign": {"agree": 4, "disagree": 0}, "on_each_pair's_order": {"agree": 4, "disagree": 2}, "mean_difference": 0.55, "mean_absolute_difference_as_percent_of_the_mean_size": 20.1, "mean_absolute_difference_in_changes_between_members_as_percent_of_their_mean_size": 148.3}, "HSE06 against r²SCAN+rVV10": {"on_each_member's_sign": {"agree": 4, "disagree": 0}, "on_each_pair's_order": {"agree": 5, "disagree": 1}, "mean_difference": 0.575, "mean_absolute_difference_as_percent_of_the_mean_size": 8.0, "mean_absolute_difference_in_changes_between_members_as_percent_of_their_mean_size": 54.0}}}, {"quantity": "the monoclinic phase's mean static permittivity", "methods_and_checks": ["DFT, for one domain at 0 K, from structures that the learned potential PET-MAD proposed. Each functional has its own relaxations. Against measurements, the static permittivity of stress-free cells in r²SCAN+rVV10 had errors of −31 to +145% (8 values) in HfO2 and its alloys and −11 to +27% (6 values) in ZrO2 and its alloys."], "members": [{"member": "n = 0 (Zr32O64)", "r²SCAN+rVV10": 19.8, "r²SCAN": 20.1, "PBEsol": 20.6, "LDA": 19.5, "HSE06": 19.2}, {"member": "n = 1 (Zr30GaVO64)", "r²SCAN+rVV10": 20.7, "r²SCAN": 21.1, "PBEsol": 21.8, "LDA": 21.0, "HSE06": 20.4}, {"member": "n = 2 (Zr28Ga2V2O64)", "r²SCAN+rVV10": 21.9, "r²SCAN": 22.2, "PBEsol": 23.2, "LDA": 22.5, "HSE06": 21.4}, {"member": "n = 3 (Zr26Ga3V3O64)", "r²SCAN+rVV10": 22.2, "r²SCAN": 22.4, "PBEsol": 23.2, "LDA": 22.3, "HSE06": 21.8}], "agreement": {"margin": 0.2, "all methods": {"on_each_member's_sign": {"agree": 4, "disagree": 0}, "on_each_pair's_order": {"agree": 5, "disagree": 0, "too_close_to_tell": 1}}, "r²SCAN against r²SCAN+rVV10": {"on_each_member's_sign": {"agree": 4, "disagree": 0}, "on_each_pair's_order": {"agree": 5, "disagree": 0, "too_close_to_tell": 1}, "mean_difference": 0.3, "mean_absolute_difference_as_percent_of_the_mean_size": 1.4, "mean_absolute_difference_in_changes_between_members_as_percent_of_their_mean_size": 7.1}, "PBEsol against r²SCAN+rVV10": {"on_each_member's_sign": {"agree": 4, "disagree": 0}, "on_each_pair's_order": {"agree": 5, "disagree": 0, "too_close_to_tell": 1}, "mean_difference": 1.05, "mean_absolute_difference_as_percent_of_the_mean_size": 5.0, "mean_absolute_difference_in_changes_between_members_as_percent_of_their_mean_size": 19.0}, "LDA against r²SCAN+rVV10": {"on_each_member's_sign": {"agree": 4, "disagree": 0}, "on_each_pair's_order": {"agree": 5, "disagree": 0, "too_close_to_tell": 1}, "mean_difference": 0.175, "mean_absolute_difference_as_percent_of_the_mean_size": 1.5, "mean_absolute_difference_in_changes_between_members_as_percent_of_their_mean_size": 34.5}, "HSE06 against r²SCAN+rVV10": {"on_each_member's_sign": {"agree": 4, "disagree": 0}, "on_each_pair's_order": {"agree": 6, "disagree": 0}, "mean_difference": -0.45, "mean_absolute_difference_as_percent_of_the_mean_size": 2.1, "mean_absolute_difference_in_changes_between_members_as_percent_of_their_mean_size": 11.9}}}]}